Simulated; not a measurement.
{"formula": "Sr5(PO4)3Cl", "space_group": "P6_3/m", "property": "lattice thermal conductivity", "of": {"temperature_K": 300}, "method": {"name": "the phonons' Boltzmann equation with three-phonon, four-phonon and isotope scattering, and wave-like tunnelling between branches, on forces from r²SCAN", "program": "The DFT code, and phono3py 4.13, with our own scripts for the force constants, the four-phonon rates and the isotopes' scattering", "known_error": "In our test of r²SCAN near 300 K on 7 crystals with such strongly damped phonons, it was typically a factor of 1.4 from the measured value, and mostly too low. Our first tests had four-phonon rates from the quartic constants alone. With this record's method, on r²SCAN's or r²SCAN+rVV10's forces from the DFT code, 68 crystals' conductivities near 300 K lay a median of 12% above their measured values, and missed them by a factor of 1.3 on average. Most of those have no molecular ion."}, "notes": ["The conductivity is a mean over directions, for the perfect lattice as it is at 0 K, whether or not that survives to this temperature.", "The force constants were fitted to the forces in 34 randomly displaced supercells, with Born charges found by perturbation theory with r²SCAN.", "The strongest bonds set the cubic forces' share, which says little of a loosely held atom.", "The carriers' medians are weighted by the heat that each mode carries, and that of the free path needn't be the product of the other two. These medians follow whichever modes still carry the heat, so more scattering can raise them.", "Branches are counted from the lowest at each wavevector.", "The phonons' mesh has 125 wavevectors, and a listed mode's share of the heat is that of all its equivalent wavevectors together. The modes nearest Γ also stand for the longer waves that the mesh misses, so their shares, and those of the lowest frequencies, depend on the mesh.", "Tunnelling between branches is in the conductivity, and is left out of the shares of the heat and of the medians.", "An element's sites are numbered in the order in which the structure lists them.", "Wavevectors q are in the reciprocal axes of the conventional cell.", "The remaining notes are on the crystal's structure and ground state.", "The gap in r²SCAN is typically 20 to 30% too narrow, by our tests."], "caution": "Some of these results are doubtful; see the notes after them.", "structure": {"cell": {"a": 9.898, "c": 7.191}, "sites": [["Sr", "4f", "1/3", "2/3", 0.0012], ["Sr", "6h", 0.008, 0.2572, 0.25], ["P", "6h", 0.4073, 0.3721, 0.25], ["O", "6h", 0.1435, 0.6622, 0.25], ["O", "6h", 0.533, 0.1209, 0.25], ["O", "12i", 0.0894, 0.3561, 0.5763], ["Cl", "2b", 0, 0, 0]], "relaxed_in": "r²SCAN", "starting_structure": "a measured one from the Crystallography Open Database"}, "values": {"conductivity_W_per_m_K": 1.3, "conductivity_by_axis_W_per_m_K": {"a": 1.2, "b": 1.2, "c": 1.5}, "isotopically_pure_conductivity_W_per_m_K": 1.3, "conductivity_in_100_nm_grains_W_per_m_K": 1.2, "conductivity_by_axis_within_one_100_nm_grain_W_per_m_K": {"a": 1.1, "b": 1.1, "c": 1.3}, "frequency_below_which_heat_is_carried_in_100_nm_grains_cm-1": {"50%": 49, "90%": 164}, "percent_of_heat_by_the_lowest_three_branches_in_100_nm_grains": 70, "lattice_thermal_diffusivity_mm2_per_s": 0.64, "isochoric_heat_capacity_MJ_per_m3_K": 2.06, "heat_carriers": {"median_free_path_nm": 16, "median_speed_km_per_s": 2.9, "median_lifetime_ps": 5.7, "percent_of_heat_capacity_that_carries_half_the_heat": 0.47}, "frequency_below_which_heat_is_carried_cm-1": {"50%": 44, "90%": 147}, "percent_of_heat_by_frequency_cm-1": {"0 to 25": 18, "25 to 50": 38, "50 to 75": 22, "75 to 100": 4, "100 to 125": 5, "125 to 150": 4, "150 to 175": 2, "175 to 200": 2, "200 to 225": 1, "over 225": 5}, "percent_of_heat_by_branch": {"1": 26, "2": 29, "3": 20, "4": 2, "5": 0, "6": 0, "7 to 126": 22}, "modes_that_carry_the_most_heat": [{"branch": 2, "at": "q = (1/5, 0, 0)", "equivalent_wavevectors": 6, "frequency_cm-1": 25, "speed_km_per_s": 3.0, "lifetime_ps": 16, "percent_of_heat": 9.4}, {"branch": 3, "at": "q = (1/5, 0, 0)", "equivalent_wavevectors": 6, "frequency_cm-1": 41, "speed_km_per_s": 5.0, "lifetime_ps": 5.9, "percent_of_heat": 9.2}, {"branch": 1, "at": "q = (1/5, 0, 0)", "equivalent_wavevectors": 6, "frequency_cm-1": 24, "speed_km_per_s": 3.1, "lifetime_ps": 15, "percent_of_heat": 8.7}, {"branch": 3, "at": "q = (0, 0, 1/5)", "equivalent_wavevectors": 2, "frequency_cm-1": 57, "speed_km_per_s": 5.8, "lifetime_ps": 7.8, "percent_of_heat": 7.6}, {"branch": 2, "at": "q = (1/5, 0, 1/5)", "equivalent_wavevectors": 12, "frequency_cm-1": 37, "speed_km_per_s": 2.9, "lifetime_ps": 6.1, "percent_of_heat": 6.4}, {"branch": 1, "at": "q = (1/5, 0, 1/5)", "equivalent_wavevectors": 12, "frequency_cm-1": 37, "speed_km_per_s": 2.8, "lifetime_ps": 5.8, "percent_of_heat": 6.0}, {"branch": 3, "at": "q = (1/5, 0, 1/5)", "equivalent_wavevectors": 12, "frequency_cm-1": 67, "speed_km_per_s": 3.9, "lifetime_ps": 1.5, "percent_of_heat": 3.0}, {"branch": 2, "at": "q = (1/5, 1/5, 0)", "equivalent_wavevectors": 6, "frequency_cm-1": 42, "speed_km_per_s": 2.9, "lifetime_ps": 6.8, "percent_of_heat": 2.8}], "heat_capacity_weighted_anharmonic_linewidth_percent_of_frequency": 4.3, "cubic_forces_at_classical_thermal_displacements_percent_of_harmonic": 14, "four_phonon_percent_of_heat_carrying_phonons_scattering": 7, "tunnelling_percent_of_conductivity": 35}, "ground_state": {"method": "r²SCAN", "program": "dft", "energy_above_hull_meV_per_atom": 0, "magnetic_order": "none"}, "notes_on_the_results": {"notes": ["The isotopes' scattering is by Tamura's formula, with each atom's density of modes from our own sum over 7,936 wavevectors, in place of phono3py's widths.", "The four-phonon rates are our own sum of the golden rule. Beside the quartic constants, their amplitude has the cubic ones in second order, which cancel much of the quartic term where stiff bonds swing.", "Resonances, which the three-phonon rates already count, are subtracted from the four-phonon ones, and a rate that then falls below zero is set to zero.", "The conductivity would be 6% higher without four-phonon scattering, and unchanged in the relaxation-time approximation.", "Our own correction for the longest sound waves, which phono3py's mesh samples poorly, gives 14% of the conductivity.", "The grains' walls are taken to scatter every phonon. The conductivity in grains includes 0.47 W/(m K) of tunnelling, which was calculated again with the walls' scattering added to the modes' widths. The values by axis within one grain include tunnelling.", "Tunnelling isn't calculated again for the mean values without four-phonon scattering and with one isotope of each element, but is held at 0.46 W/(m K).", "By the fitted force constants, the lowest optical mode at Γ is 71 cm⁻¹, with 56% of its kinetic energy on Sr (40% on Sr1 and 16% on Sr2) and 41% on O (29% on O3); and the lowest mode of the waves that double the cell, at M, is 53 cm⁻¹, moving the atoms mostly perpendicular to c, with 64% of its kinetic energy on Sr (36% on Sr1 and 28% on Sr2), 25% on O and 11% on P. A mode can be low because its atoms are heavy, so these shares needn't show which atom is held most loosely.", "At 300 K its phonons are strongly damped. Heat then also shifts their frequencies, which is left out, and can change the value by a third or more.", "A separate calculation of its harmonic spectrum, by frozen waves, found no imaginary mode at its own wavevectors."]}, "run_times": {"this_property": ["Drawing of randomly displaced supercells: 3 s on 4 vCPUs (AMD EPYC).", "r²SCAN single point, 38 runs: from 11 s (126 atoms, 2 k-points) to 42 s (210 atoms, 2 k-points) on 16 vCPUs, summing to 14 min.", "r²SCAN DFPT permittivity and Born charges with their ground state (42 atoms, 36 k-points, further k-points of its own for the field's response): 31 s on 16 vCPUs (AMD EPYC).", "phono3py and our own script, phonon Boltzmann transport with three-phonon scattering and randomly sampled four-phonon processes, after a fit of force constants to given forces (42 atoms, 125 three-phonon q-points): 12 min on 16 vCPUs (AMD EPYC).", "Together these used 7.2 vCPU-hours."]}}